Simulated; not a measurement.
{"formula": "Cs3Ba2NpS6", "space_group": "C2/m", "property": "Mössbauer parameters", "of": {"nucleus": "237Np"}, "method": {"name": "r²SCAN+rVV10", "program": "dft", "known_error": "In our tests its isomer shifts missed 6 measured ones by 6 mm/s on average, of a range of 92."}, "notes": ["The parameters are for atoms at rest. They are calculated with harder PAW data than usual. Velocities are for the γ ray of 59.54 keV. The coupling is eQVzz, for the ground level's tabulated quadrupole moment Q of +3886 mb (Stone, IAEA, INDC(NDS)-0833, 2021).", "The isomer shift is against NpAl₂, from the density at the nucleus by a straight line that is fitted to the measured shifts of 6 sites. So few sites, of which only one is in a metal, make the known error itself unsure. The one of Np(VI) was missed by 16 mm/s when it was left out of the fit. We haven't compared this nucleus's calculated couplings with measured ones.", "Spin–orbit coupling is left out, which can move the gradients at and beside Np. In our tests it moved some heavy elements' by next to nothing, and Bi's in Bi₂Se₃ by over half.", "The gradients are those of the magnetic state, whose order, uneven filling of the orbitals or slight distortion can give a site a gradient or an asymmetry that the structure's symmetry forbids.", "The remaining notes are on the crystal's structure and ground state.", "A partly filled 5f shell has several states in r²SCAN, and a calculation can end in one that is up to 0.1 eV per atom above the lowest, with another gap and another ranking of the magnetic orders.", "The ground state's moments on neptunium are the spins alone, without the orbital moments that spin–orbit coupling brings. The real moments on neptunium, and their order, may be quite different, or they may vanish.", "r²SCAN puts the filled 5f levels of neptunium too high and the empty ones too low, so the real gap may be much wider than r²SCAN's.", "r²SCAN+rVV10 can choose the wrong magnetic order, or give one to a crystal that really has none."], "caution": "The crystal's structure or ground state is in some doubt; see the notes after the results.", "values": {"sites": {"Np": {"isomer_shift_mm_per_s": -19, "quadrupole_coupling_mm_per_s": null}}}, "structure": {"cell": {"a": 7.662, "b": 13.204, "c": 8.337, "beta": 107.69}, "sites": [["Cs", "2a", 0, 0, 0], ["Cs", "4g", 0, 0.3243, 0], ["Ba", "4h", 0, 0.1656, 0.5], ["Np", "2d", 0, 0.5, 0.5], ["S", "4i", 0.2821, 0, 0.6955], ["S", "8j", 0.206, 0.3574, 0.6904]], "relaxed_in": "r²SCAN+rVV10", "starting_structure": "a calculated one from the Alexandria database"}, "ground_state": {"method": "r²SCAN+rVV10", "program": "dft", "energy_above_hull_meV_per_atom": 4, "magnetic_order": "antiferromagnetic", "kind_of_order_is_decided_in_this_method": false}, "notes_on_the_results": {"notes": ["At Np the calculation gives a quadrupole coupling eQVzz of +15.75 mm/s, from Vzz = +8.05 at 56° to its shortest bond (to S) and η = 0.18, with Vzz in 10²¹ V/m².", "No quadrupole coupling is given as a value, since the f shell may be partly filled, and this calculation can't be relied on for which of its orbitals are filled.", "No hyperfine field is given, since at Np it usually comes mostly from the 5f electrons' orbital moment, which needs spin–orbit coupling.", "The remaining notes are on the crystal's structure and ground state.", "The magnetic order is undecided, since the lowest states are too close to rank with confidence. The spins lie 7.6 Å or more apart and hardly couple, so they would be paramagnetic at all but the lowest temperatures.", "The gap depends on the order: in r²SCAN+rVV10 and on the same k-points, another state, with a net moment of 2.0 μB per formula unit, has a gap that is 0.13 eV narrower."]}, "run_times": {"this_property": ["r²SCAN+rVV10 single point with electric field gradients (24 atoms, 60 k-points, spin-polarised, 800 eV cutoff): 12 min on 16 vCPUs (AMD EPYC)."]}}